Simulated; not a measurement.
{"formula": "Zr2V3Si", "space_group": "P6_3/mmc", "property": "magnetic ordering temperature, exchange couplings and magnons", "method": {"name": "r²SCAN linear response, with a classical Monte Carlo", "program": "The DFT code and UppASD 6.0.2"}, "notes": ["The spins are turned slightly, with all the electrons free to relax, and the energy is mapped on E = −Σ J e·e over pairs of unit vectors, so a positive J favours parallel spins.", "The model leaves out anisotropy, which can hold a collinear order against a small gain.", "The Curie–Weiss temperature is much rougher than an ordering temperature, and can have the wrong sign where couplings compete.", "A coupling's neighbours are the number of such pairs that an atom of its first site has, on average.", "The remaining notes are on the crystal's structure and ground state.", "r²SCAN can give a metal moments that are too large, or that the real one lacks, and can choose the wrong order."], "caution": "Some of these results are doubtful; see the notes after them.", "structure": {"cell": {"a": 5.209, "c": 8.552}, "sites": [["Zr", "4f", "1/3", "2/3", 0.0563], ["V", "6h", 0.8265, 0.653, 0.25], ["Si", "2a", 0, 0, 0]], "relaxed_in": "r²SCAN", "starting_structure": "a calculated one from the Alexandria database"}, "values": {"curie_temperature_K": null, "mean_field_temperature_K": null, "curie_weiss_temperature_K": -311, "model_keeps_the_order": false, "magnon_bandwidth_meV": null, "mean_spins_with_what_they_induce_μB": {"V": 1.29}, "chief_couplings": [{"pair": "V–V", "distance_Å": 2.5, "neighbours": 1.33, "spins": "opposed", "J_meV": -63.9}, {"pair": "V–V", "distance_Å": 2.5, "neighbours": 0.667, "spins": "parallel", "J_meV": -46.1}, {"pair": "V–V", "distance_Å": 2.71, "neighbours": 1.33, "spins": "opposed", "J_meV": -53.3}, {"pair": "V–V", "distance_Å": 2.71, "neighbours": 0.667, "spins": "parallel", "J_meV": -13.1}, {"pair": "V–V", "distance_Å": 4.51, "neighbours": 2.67, "spins": "opposed", "J_meV": 4.2}, {"pair": "V–V", "distance_Å": 4.51, "neighbours": 1.33, "spins": "parallel", "J_meV": 1.1}, {"pair": "V–V", "distance_Å": 4.55, "neighbours": 4, "spins": "67% opposed", "J_meV": 9.9}, {"pair": "V–V", "distance_Å": 5.2, "neighbours": 10, "spins": "parallel", "J_meV": {"from": 0.7, "to": 8.3}}, {"pair": "V–V", "distance_Å": 5.81, "neighbours": 2.67, "spins": "opposed", "J_meV": 3.8}, {"pair": "V–V", "distance_Å": 5.81, "neighbours": 5.33, "spins": "half opposed", "J_meV": 2.6}]}, "ground_state": {"method": "r²SCAN", "program": "dft", "energy_above_hull_meV_per_atom": null, "magnetic_order": "ferrimagnetic"}, "notes_on_the_results": {"notes": ["In this calculation it is a metal.", "All of one atom's couplings add up to: V +132 meV. In such a sum each counts as positive where it favours this order. The model fades them out between 12 and 24 Å, and each sum is of the faded ones, though the chief couplings are given whole. Pairs that the crystal's symmetry relates have different couplings in this order, which no Heisenberg model on a rigid lattice would give. One cause may be that the order strains the cell, so that the pairs' lengths differ from those listed by up to 0.02 Å. The couplings are therefore averaged, and then add up to: V +80.6 meV. In the model, parallel spins lie 81 meV per spin above this order, with the structure held.", "Cooled in UppASD, the model ends in a spiral or canted state, 18 meV per spin below this order. That gain is 30.3% of the cooled state's energy. In that state the V–V pairs at 2.50 Å that are parallel in this order have a mean cosine of −0.50, and the V–V pairs at 2.71 Å that are parallel in this order have a mean cosine of −0.50. That is for the averaged couplings. With those that were calculated, a small turn lowers this order's energy.", "In a classical Monte Carlo (UppASD) the cooled state orders at 106 K, against 448 K in mean field. Since that state isn't the collinear order that was calculated, neither of its temperatures is given as a value. Couplings from small turns may not hold so far from the calculated order, so they suggest only that turning some spins would lower it. In one direction its order has next to no stiffness, since its layers or chains are hardly coupled or since couplings cancel, and a lone layer or chain of such spins never quite orders. So the Monte Carlo's figure is only an estimate: the temperature at which the order spreads across the finite sample that was simulated, or across one of its layers. Whether and where the real crystal orders would depend on its anisotropy and on quantum fluctuations, which are left out. In a ferrimagnet the Curie–Weiss temperature describes only the susceptibility far above the transition, and says little about the transition itself.", "The response is on a k-mesh of 500 points, with a smearing of 0.1 eV.", "A metal's distant couplings converge slowly. In our test on 142 metals of up to 16 atoms, by the force theorem, a k-mesh 1.5 times as fine, with the couplings faded out by 36 Å, changed the mean-field temperature by a median 1%. It changed those stiffnesses and magnon speeds that we would give as values by a median 3%, and one in ten by over 14%, and it reversed the order's stability against small turns in 9 of the metals.", "The remaining notes are on the crystal's structure and ground state.", "The energy above the hull isn't given, since it didn't pass our checks.", "A non-collinear magnetic order, of which none was calculated, is likely to be lower.", "In its magnetic order, a distortion shifts atoms by up to 0.02 Å, which is averaged out in the structure that is given."]}, "run_times": {"this_property": ["r²SCAN single point (12 atoms, 96 k-points, spin-polarised, light settings): 16 s on 4 vCPUs (Intel Xeon).", "r²SCAN single point with exchange couplings (12 atoms, 500 k-points, spin-polarised): 13 min on 16 vCPUs (Intel Xeon).", "UppASD, classical Heisenberg Monte Carlo temperature scan with the model's ground state (6 spins and 5,190 couplings per cell, supercells of some thousands of spins): 19 min on 4 vCPUs (AMD EPYC).", "Together these used 4.8 vCPU-hours."]}}